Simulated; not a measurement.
{"formula": "ZnS", "space_group": "P3m1", "property": "band gap", "method": {"name": "HSE06, without phonons or spin–orbit coupling, but for the values that name the coupling", "program": "dft", "known_error": "In our tests on 150 semiconductors to which it gave 1 to 4 eV, HSE06 missed the measured gap by 0.3 eV on average, and was up to about 1 eV too narrow in ionic ones."}, "values": {"band_gap_eV": 3.38, "gap_type": "direct", "valence_top_at": "Γ", "conduction_bottom_at": "Γ", "least_direct_gap_eV": 3.38, "band_gap_with_spin_orbit_eV": 3.36}, "measured": ["Measured on ZnS (F-43m): band gap 3.7 eV (295 K, optical transmission).", "Measured on ZnS (β, F-43m): band gap 3.6 eV (0 K).", "Measured on ZnS (phase not stated): band gap 3.6 eV (300 K).", "Measured on ZnS (cubic, F-43m): band gap 3.8 eV (single crystal).", "Measured on ZnS (phase not stated): band gap 3.7 eV (298 K).", "Measured on ZnS (sphalerite, F-43m): band gap 3.6 eV (at Γ)."], "structure": {"cell": {"a": 3.811, "c": 56.03}, "sites": [["Zn", "1a", 0, 0, 0], ["Zn", "1a", 0, 0, 0.1112], ["Zn", "1a", 0, 0, 0.2778], ["Zn", "1a", 0, 0, 0.4445], ["Zn", "1a", 0, 0, 0.6111], ["Zn", "1a", 0, 0, 0.7777], ["Zn", "1b", "1/3", "2/3", 0.0556], ["Zn", "1b", "1/3", "2/3", 0.2223], ["Zn", "1b", "1/3", "2/3", 0.3889], ["Zn", "1b", "1/3", "2/3", 0.5556], ["Zn", "1b", "1/3", "2/3", 0.7222], ["Zn", "1b", "1/3", "2/3", 0.8889], ["Zn", "1c", "2/3", "1/3", 0.1667], ["Zn", "1c", "2/3", "1/3", 0.3334], ["Zn", "1c", "2/3", "1/3", 0.5], ["Zn", "1c", "2/3", "1/3", 0.6667], ["Zn", "1c", "2/3", "1/3", 0.8333], ["Zn", "1c", "2/3", "1/3", 0.9445], ["S", "1a", 0, 0, 0.0416], ["S", "1a", 0, 0, 0.1529], ["S", "1a", 0, 0, 0.3195], ["S", "1a", 0, 0, 0.4861], ["S", "1a", 0, 0, 0.6528], ["S", "1a", 0, 0, 0.8194], ["S", "1b", "1/3", "2/3", 0.0973], ["S", "1b", "1/3", "2/3", 0.2639], ["S", "1b", "1/3", "2/3", 0.4306], ["S", "1b", "1/3", "2/3", 0.5972], ["S", "1b", "1/3", "2/3", 0.7638], ["S", "1b", "1/3", "2/3", 0.9306], ["S", "1c", "2/3", "1/3", 0.2084], ["S", "1c", "2/3", "1/3", 0.375], ["S", "1c", "2/3", "1/3", 0.5417], ["S", "1c", "2/3", "1/3", 0.7083], ["S", "1c", "2/3", "1/3", 0.8749], ["S", "1c", "2/3", "1/3", 0.9861]], "relaxed_in": "r²SCAN", "starting_structure": "a calculated one from the Materials Project"}, "ground_state": {"method": "r²SCAN", "program": "dft", "energy_above_hull_meV_per_atom": 0, "band_gap_eV": 2.71, "magnetic_order": "none"}, "notes_on_the_results": {"notes": ["The gap with spin–orbit coupling is HSE06's, less the 0.02 eV that the coupling takes from the gap in r²SCAN on this structure."]}, "run_times": {"this_property": ["HSE06 single point with band energies (36 atoms, 36 k-points, bands at 1 k-point): 50 s on 32 vCPUs (AMD EPYC).", "r²SCAN+SOC single point with band energies (36 atoms, 36 k-points, with a search for the band edges over many further k-points): 2.6 min on 16 vCPUs (AMD EPYC).", "Together these used 69 vCPU-minutes.", "Of these, the runs added for a study of the band edges with spin–orbit coupling (methods run: r²SCAN+SOC) used 42 vCPU-minutes.", "A calculation may also rest on runs that weren't added for it."]}}